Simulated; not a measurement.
{"formula": "K3SbSe4", "space_group": "R3c", "property": "spin–orbit splittings at the band edges", "method": {"name": "r²SCAN with spin–orbit coupling", "program": "dft", "known_error": "In our tests on 11 semiconductors with no atom heavier than tellurium, r²SCAN's split-off energies were typically 5% under the measured ones (in Carrier and Wei, arXiv:cond-mat/0403409), while its gaps are usually too narrow, and its spin splittings have had only one test against measurement (Sakano et al., arXiv:1205.3005)."}, "notes": ["The bands, and so the gap, were made self-consistent with spin–orbit coupling, with no atom moved.", "The remaining notes are on the crystal's structure and ground state.", "The gap in r²SCAN+rVV10 is typically 20 to 30% too narrow, by our tests."], "caution": "Some of these results are doubtful; see the notes after them.", "values": {"r²SCAN_gap_without_the_coupling_eV": 1.78, "r²SCAN_gap_with_the_coupling_eV": 1.73, "valence_top_at": "Γ", "conduction_bottom_at": "Γ", "valence_spin_splitting_meV": 7, "valence_spin_splitting_coefficient_α_eV_Å": 0.13, "conduction_spin_splitting_meV": 0, "conduction_spin_splitting_coefficient_α_eV_Å": "under 0.05"}, "structure": {"cell": {"a": 11.426, "c": 13.335}, "sites": [["K", "18b", 0.0058, 0.4723, 0], ["Sb", "6a", 0, 0, 0.0069], ["Se", "6a", 0, 0, 0.3202], ["Se", "18b", 0.0951, 0.5296, 0.735]], "relaxed_in": "r²SCAN+rVV10", "starting_structure": "a measured one from the Crystallography Open Database"}, "ground_state": {"method": "r²SCAN+rVV10", "program": "dft", "energy_above_hull_meV_per_atom": 0, "magnetic_order": "none"}, "notes_on_the_results": {"notes": ["Without the coupling, the valence edge at Γ has three levels within 44 meV. With it, the second pair of levels there lies 45 meV lower than the first, and the third 150 meV lower. The closest fit to one threefold level has a split-off energy of 122 meV. That doesn't count as a value, since without the coupling another level lies only 262 meV beyond them, and may be among those pairs.", "Without the coupling, the conduction edge isn't a threefold level that lies clear of the other bands, so it gets no split-off energy.", "Spins at the valence edge: the band's two branches lie 7.4 meV apart. The edge lies 0.029 Å⁻¹ from Γ, where time reversal makes them meet, and under 1 meV higher than the band there. Near Γ they part by 2αk, with a linear coefficient α of 0.13 eV Å along [0 0 1] and next to nothing across it. The two branches carry next to no spin.", "Spins at the conduction edge: the band's two branches lie within 1 meV of each other. Near Γ they have no splitting that is linear in k, or one with a coefficient under 0.05 eV Å. The fit gives about 0.009, which is too small to be resolved here."]}, "run_times": {"this_property": ["r²SCAN single point, 2 runs (16 atoms): 18 s (3×3×3 k-mesh) and 34 s (108 k-points) on 4 vCPUs (AMD EPYC).", "r²SCAN single point with band energies (16 atoms, 3×3×3 k-mesh, bands at 27 k-points): 14 s on 16 vCPUs (AMD EPYC).", "r²SCAN single point with band energies (16 atoms, 3×3×3 k-mesh, bands at 3 k-points): 20 s on 4 vCPUs (AMD EPYC).", "r²SCAN+SOC single point with band energies (16 atoms, 3×3×3 k-mesh, with a search for the band edges over many further k-points): 1.7 min on 16 vCPUs (AMD EPYC).", "Together these used 36 vCPU-minutes."]}}